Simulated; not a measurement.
{"formula": "NaAsSe2", "space_group": "Pbca", "property": "relaxed structure and ground state", "method": {"name": "r²SCAN-L", "program": "VASP 6.6.1", "in_general": "The crystal is relaxed with density functional theory in VASP, a plane-wave PAW code, using r²SCAN-L, a meta-GGA functional that takes the density's Laplacian in place of the orbitals' kinetic energy, with spin. DFT starts from a learned potential's guess (PET-MAD or PET-OMat) where that lies near the starting structure, and from the starting structure too where the guess goes far. A few collinear magnetic orders are tried wherever a moment survives, and the relaxation keeps the starting symmetry unless such an order lowers it. All this is at 0 K, for perfectly ordered crystals, without zero-point energy, spin–orbit coupling, a Hubbard U or long-range dispersion forces. VASP gives the energies, forces and stresses, and our own optimiser moves the atoms and the cell, with the stress corrected for the finite cutoff. With moments it converges badly in VASP at these settings. In our tests on 16 small magnets a tenth of its runs failed, and only four crystals had a result after four or more hours on 16 CPUs. Four elements that it doesn't take here converged in it to energies that seem too low by over 0.1 eV per atom, and a compound could do the same.", "caveats": ["In our tests this functional took one or more elements, which it isn't run on, to energies that seem too low by over 0.1 eV per atom. A compound could do the same."]}, "structure": {"cell": {"a": 5.87, "b": 24.299, "c": 11.942}, "sites": [["Na", "8c", 0.2265, 0.2521, 0.1243], ["Na", "8c", 0.2374, 0.4978, 0.6253], ["As", "8c", 0.2091, 0.6077, 0.8551], ["As", "8c", 0.2519, 0.1433, 0.3548], ["Se", "8c", 0.1718, 0.1267, 0.153], ["Se", "8c", 0.2267, 0.2387, 0.3736], ["Se", "8c", 0.2114, 0.1235, 0.653], ["Se", "8c", 0.2376, 0.5124, 0.8745]], "relaxed_in": "r²SCAN-L", "starting_structure": "a measured one from the Crystallography Open Database", "before_relaxation": {"space_group": "Pbca", "cell": {"a": 5.83, "b": 24.27, "c": 11.82}, "sites": [["Na", "8c", 0.199, 0.2481, 0.1247], ["Na", "8c", 0.2401, 0.5007, 0.6266], ["As", "8c", 0.2122, 0.6122, 0.8565], ["As", "8c", 0.2252, 0.1385, 0.3559], ["Se", "8c", 0.1426, 0.1219, 0.1553], ["Se", "8c", 0.2031, 0.2331, 0.3734], ["Se", "8c", 0.2068, 0.1284, 0.6553], ["Se", "8c", 0.2405, 0.5182, 0.8761]]}}, "values": {"volume_Å3_per_atom": 26.62, "density_g_per_cm3": 3.99, "formation_energy_eV_per_atom": -0.631, "band_gap_eV": 1.21, "least_direct_gap_eV": 1.21, "magnetic_order": "none"}, "measured": ["Measured at an unlisted temperature: a = 5.830 Å, b = 24.270 Å and c = 11.820 Å (Eisenmann and Schäfer, Zeitschrift für anorganische und allgemeine Chemie 456, 87, 1979; COD 1527333). The relaxed volume is 1.9% larger. In the measured cell, the relaxed fractional coordinates put every atom within 0.21 Å of its measured place."], "notes_on_the_results": {"notes": ["Relaxed NaAsSe₂: space group Pbca, 64 atoms in the primitive cell, 26.62 Å³ per atom, 3.99 g/cm³", "Neighbours: Na1 and Na2 have 6 Se at 2.95 to 3.09 Å [NaSe₆ octahedron, angles 77 to 104°]. As1 and As2 have 3 Se at 2.33 to 2.50 Å [AsSe₃ trigonal pyramid]. Se1 and Se3 have 2 As at 2.49 to 2.50 Å (101° apart) and 2 Na at 3.04 to 3.09 Å. Se2 and Se4 have 1 As at 2.33 Å and 4 Na at 2.95 to 3.01 Å.", "Formation energy: −0.631 eV per atom, from bcc Na (space group Im-3m), grey As (space group R-3m) and trigonal Se (space group P3_121).", "Magnetism: no moments survive from a start with parallel spins.", "Band gap (r²SCAN-L): 1.21 eV, direct, at Γ. The valence bands are as high at a point near k = (0.33, 0, 0), to within 0.01 eV. Here k is in the reciprocal axes of the conventional cell."]}, "run_times": {"this_calculation": ["The learned potential PET-MAD, first guess at the structure, which DFT may not use (64 atoms): 12 s on 4 vCPUs (Intel Xeon).", "VASP, r²SCAN-L single point, 2 runs (64 atoms): 36 min (12 k-points) and 36 min (6 k-points, spin-polarised, light settings) on 16 vCPUs (AMD EPYC).", "The learned potential PET-OMat, finite-difference Hessian to precondition DFT's relaxation, 2 runs (64 atoms): 14 to 15 s each on 4 vCPUs.", "VASP, r²SCAN-L relaxation, 2 runs (64 atoms): 77 min (12 k-points, 5 steps) and 79 min (6 k-points, 7 steps) on 32 vCPUs.", "VASP, r²SCAN-L single point with band energies (64 atoms, 8 k-points, bands at 62 k-points): 2.4 h on 32 vCPUs (AMD EPYC).", "Together these used 179 vCPU-hours."]}}